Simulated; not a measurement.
{"formula": "C26H46Si2", "space_group": "P-1", "property": "electric field gradients and quadrupole couplings", "method": {"name": "r²SCAN+rVV10", "program": "dft", "known_error": "In our tests on 74 crystals, 83 quadrupole couplings of various elements lay typically 10% from the measured ones, and within 25% four times in five, though small ones can be far off."}, "notes": ["The gradients are for atoms at rest. Vzz is the tensor's principal value of largest size. A coupling is the size of eQVzz/h, for the isotope's tabulated quadrupole moment Q (Stone, IAEA, INDC(NDS)-0833, 2021). A site's number counts its element's sites in the structure's order.", "Our tests had no ²H. Where water or a CH₃, NH₃ or NH₄ group turns, a measured coupling is an average, and can be far smaller.", "The remaining notes are on the crystal's structure and ground state.", "In a crystal of molecules, the gap in r²SCAN+rVV10 was typically 35 to 45% narrower than by G₀W₀ in our tests."], "caution": "Some of these results are doubtful; see the notes after them.", "values": {"sites": {"Si": {"Vzz_1e21_V_per_m2": 2.47, "asymmetry": 0.11}, "C1": {"Vzz_1e21_V_per_m2": -1.05, "asymmetry": 0.32}, "C2": {"Vzz_1e21_V_per_m2": 0.91, "asymmetry": 0.81}, "C3": {"Vzz_1e21_V_per_m2": -3.23, "asymmetry": 0.08}, "C4": {"Vzz_1e21_V_per_m2": -0.62, "asymmetry": 0.63}, "C5": {"Vzz_1e21_V_per_m2": 1.18, "asymmetry": 0.46}, "C6": {"Vzz_1e21_V_per_m2": -3.08, "asymmetry": 0.18}, "C7": {"Vzz_1e21_V_per_m2": -0.54, "asymmetry": 0.69}, "C8": {"Vzz_1e21_V_per_m2": -0.43, "asymmetry": 0.36}, "C9": {"Vzz_1e21_V_per_m2": 0.97, "asymmetry": 0.72}, "C10": {"Vzz_1e21_V_per_m2": -1.1, "asymmetry": 0.06}, "C11": {"Vzz_1e21_V_per_m2": -0.63, "asymmetry": 0.94}, "C12": {"Vzz_1e21_V_per_m2": -0.44, "asymmetry": 0.24}, "C13": {"Vzz_1e21_V_per_m2": -1.11, "asymmetry": 0.16}, "H1": {"Vzz_1e21_V_per_m2": 2.82, "asymmetry": 0.03, "Vzz_axis": "towards a neighbouring C", "isotope": "2H", "quadrupole_coupling_size_MHz": 0.195, "highest_NQR_line_MHz": 0.147}, "H2": {"Vzz_1e21_V_per_m2": 2.87, "asymmetry": 0.03, "Vzz_axis": "towards a neighbouring C", "isotope": "2H", "quadrupole_coupling_size_MHz": 0.198, "highest_NQR_line_MHz": 0.15}, "H3": {"Vzz_1e21_V_per_m2": 2.74, "asymmetry": 0.05, "Vzz_axis": "towards a neighbouring C", "isotope": "2H", "quadrupole_coupling_size_MHz": 0.189, "highest_NQR_line_MHz": 0.144}, "H4": {"Vzz_1e21_V_per_m2": 2.76, "asymmetry": 0.04, "Vzz_axis": "towards a neighbouring C", "isotope": "2H", "quadrupole_coupling_size_MHz": 0.191, "highest_NQR_line_MHz": 0.145}, "H5": {"Vzz_1e21_V_per_m2": 2.9, "asymmetry": 0.03, "Vzz_axis": "towards a neighbouring C", "isotope": "2H", "quadrupole_coupling_size_MHz": 0.201, "highest_NQR_line_MHz": 0.152}, "H6": {"Vzz_1e21_V_per_m2": 2.73, "asymmetry": 0.02, "Vzz_axis": "towards a neighbouring C", "isotope": "2H", "quadrupole_coupling_size_MHz": 0.189, "highest_NQR_line_MHz": 0.143}, "H7": {"Vzz_1e21_V_per_m2": 2.74, "asymmetry": 0.03, "Vzz_axis": "towards a neighbouring C", "isotope": "2H", "quadrupole_coupling_size_MHz": 0.189, "highest_NQR_line_MHz": 0.143}, "H8": {"Vzz_1e21_V_per_m2": 2.73, "asymmetry": 0.03, "Vzz_axis": "towards a neighbouring C", "isotope": "2H", "quadrupole_coupling_size_MHz": 0.188, "highest_NQR_line_MHz": 0.143}, "H9": {"Vzz_1e21_V_per_m2": 2.88, "asymmetry": 0.03, "Vzz_axis": "towards a neighbouring C", "isotope": "2H", "quadrupole_coupling_size_MHz": 0.199, "highest_NQR_line_MHz": 0.151}, "H10": {"Vzz_1e21_V_per_m2": 2.73, "asymmetry": 0.03, "Vzz_axis": "towards a neighbouring C", "isotope": "2H", "quadrupole_coupling_size_MHz": 0.188, "highest_NQR_line_MHz": 0.143}, "H11": {"Vzz_1e21_V_per_m2": 2.85, "asymmetry": 0.03, "Vzz_axis": "towards a neighbouring C", "isotope": "2H", "quadrupole_coupling_size_MHz": 0.197, "highest_NQR_line_MHz": 0.149}, "H12": {"Vzz_1e21_V_per_m2": 2.74, "asymmetry": 0.01, "Vzz_axis": "towards a neighbouring C", "isotope": "2H", "quadrupole_coupling_size_MHz": 0.189, "highest_NQR_line_MHz": 0.143}, "H13": {"Vzz_1e21_V_per_m2": 2.75, "asymmetry": 0.05, "Vzz_axis": "towards a neighbouring C", "isotope": "2H", "quadrupole_coupling_size_MHz": 0.19, "highest_NQR_line_MHz": 0.145}, "H14": {"Vzz_1e21_V_per_m2": 2.75, "asymmetry": 0.03, "Vzz_axis": "towards a neighbouring C", "isotope": "2H", "quadrupole_coupling_size_MHz": 0.19, "highest_NQR_line_MHz": 0.144}, "H15": {"Vzz_1e21_V_per_m2": 2.71, "asymmetry": 0.03, "Vzz_axis": "towards a neighbouring C", "isotope": "2H", "quadrupole_coupling_size_MHz": 0.187, "highest_NQR_line_MHz": 0.142}, "H16": {"Vzz_1e21_V_per_m2": 2.75, "asymmetry": 0.03, "Vzz_axis": "towards a neighbouring C", "isotope": "2H", "quadrupole_coupling_size_MHz": 0.19, "highest_NQR_line_MHz": 0.144}, "H17": {"Vzz_1e21_V_per_m2": 2.87, "asymmetry": 0.03, "Vzz_axis": "towards a neighbouring C", "isotope": "2H", "quadrupole_coupling_size_MHz": 0.199, "highest_NQR_line_MHz": 0.15}, "H18": {"Vzz_1e21_V_per_m2": 2.86, "asymmetry": 0.03, "Vzz_axis": "towards a neighbouring C", "isotope": "2H", "quadrupole_coupling_size_MHz": 0.198, "highest_NQR_line_MHz": 0.15}, "H19": {"Vzz_1e21_V_per_m2": 2.71, "asymmetry": 0.03, "Vzz_axis": "towards a neighbouring C", "isotope": "2H", "quadrupole_coupling_size_MHz": 0.187, "highest_NQR_line_MHz": 0.142}, "H20": {"Vzz_1e21_V_per_m2": 2.86, "asymmetry": 0.03, "Vzz_axis": "towards a neighbouring C", "isotope": "2H", "quadrupole_coupling_size_MHz": 0.198, "highest_NQR_line_MHz": 0.15}, "H21": {"Vzz_1e21_V_per_m2": 2.86, "asymmetry": 0.02, "Vzz_axis": "towards a neighbouring C", "isotope": "2H", "quadrupole_coupling_size_MHz": 0.197, "highest_NQR_line_MHz": 0.149}, "H22": {"Vzz_1e21_V_per_m2": 2.74, "asymmetry": 0.03, "Vzz_axis": "towards a neighbouring C", "isotope": "2H", "quadrupole_coupling_size_MHz": 0.189, "highest_NQR_line_MHz": 0.144}, "H23": {"Vzz_1e21_V_per_m2": 2.74, "asymmetry": 0.03, "Vzz_axis": "towards a neighbouring C", "isotope": "2H", "quadrupole_coupling_size_MHz": 0.189, "highest_NQR_line_MHz": 0.143}}}, "structure": {"cell": {"a": 6.231, "b": 10.085, "c": 10.513, "alpha": 77.36, "beta": 76.17, "gamma": 79.13}, "sites": [["Si", "2i", 0.2068, 0.2584, 0.4173], ["C", "2i", 0.0104, 0.7183, 0.4296], ["C", "2i", 0.0383, 0.4672, 0.9343], ["C", "2i", 0.0391, 0.437, 0.1774], ["C", "2i", 0.049, 0.7881, 0.9502], ["C", "2i", 0.0774, 0.66, 0.0564], ["C", "2i", 0.1098, 0.3689, 0.2734], ["C", "2i", 0.1861, 0.1317, 0.0435], ["C", "2i", 0.3099, 0.1065, 0.904], ["C", "2i", 0.297, 0.4371, 0.8989], ["C", "2i", 0.2557, 0.0758, 0.3931], ["C", "2i", 0.3988, 0.3548, 0.7867], ["C", "2i", 0.4807, 0.2025, 0.8305], ["C", "2i", 0.4729, 0.3046, 0.4351], ["H", "2i", 0.0259, 0.6157, 0.4069], ["H", "2i", 0.0326, 0.2069, 0.6563], ["H", "2i", 0.0235, 0.6894, 0.1544], ["H", "2i", 0.1157, 0.7647, 0.8504], ["H", "2i", 0.1733, 0.7329, 0.4408], ["H", "2i", 0.1889, 0.1089, 0.8425], ["H", "2i", 0.1704, 0.0328, 0.1109], ["H", "2i", 0.1558, 0.8564, 0.9641], ["H", "2i", 0.1103, 0.0467, 0.3709], ["H", "2i", 0.2829, 0.368, 0.7197], ["H", "2i", 0.2937, 0.0065, 0.4833], ["H", "2i", 0.2865, 0.1832, 0.0845], ["H", "2i", 0.2557, 0.6233, 0.0481], ["H", "2i", 0.4013, 0.0022, 0.9127], ["H", "2i", 0.3554, 0.3854, 0.9899], ["H", "2i", 0.359, 0.536, 0.8704], ["H", "2i", 0.4519, 0.4097, 0.4522], ["H", "2i", 0.3911, 0.7063, 0.6512], ["H", "2i", 0.3987, 0.8053, 0.1063], ["H", "2i", 0.3971, 0.0592, 0.3109], ["H", "2i", 0.5244, 0.236, 0.522], ["H", "2i", 0.4233, 0.8377, 0.2582], ["H", "2i", 0.4552, 0.5997, 0.2741]], "relaxed_in": "r²SCAN+rVV10", "starting_structure": "a measured one from the Crystallography Open Database"}, "ground_state": {"method": "r²SCAN+rVV10", "program": "dft", "energy_above_hull_meV_per_atom": 115, "magnetic_order": "none"}, "notes_on_the_results": {"notes": ["Where the asymmetry is near 1, Vzz's sign and axis say little.", "The remaining notes are on the crystal's structure and ground state.", "The crystal's relaxation moved far from the starting structure.", "Its volume ends 11% smaller and its cell's b ends 8% shorter than in the measured structure from which it began. The calculation leaves out thermal and zero-point expansion."]}, "run_times": {"this_property": ["r²SCAN+rVV10 single point with electric field gradients (74 atoms, 72 k-points): 32 s on 16 vCPUs (AMD EPYC)."]}}